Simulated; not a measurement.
{"formula": "Mg8Ga3Sn2", "space_group": "Cmmm", "property": "relaxed structure and formation energy", "method": {"name": "r²SCAN", "program": "dft", "known_error": "On alloys and other crystals with few anions or none in our tests, it missed measured formation enthalpies by 0.05 eV per atom and volumes by 1.5% on average. Its competing phases and elements may have used any of our builds. Put on one zero, their energies agreed within 0.13 meV per atom in nine of ten, but about one magnetic run in fifty ended in another state."}, "notes": ["A learned potential took the relaxation's first steps, and DFT finished it. No distortion of lower symmetry was looked for, except any that an order of spins or orbitals brings, so the crystal may be unstable against one.", "The values with spin–orbit coupling rest on a further run, with no atom moved. All the others leave it out.", "The hull is built from a list of measured and predicted phases of these elements, in the same method. Most of those were relaxed by a learned potential and then loosely by DFT, which in a few left the potential's cell as it was.", "The states at the Fermi level are averaged over about 0.1 eV.", "A label such as Mg1 counts that element's sites, in the structure's order.", "The formation energy is relative to hcp Mg, α-Ga and grey Sn.", "Our list of phases has no other structure of this formula, so none was compared.", "r²SCAN puts grey tin, the reference for Sn, about 0.1 eV per atom too far below white tin, the metal (against the real difference in Mehl et al., arXiv:2010.07168). So a metal's formation energy can be about 0.1 eV too high for each Sn atom, as our fit to measured intermetallics also finds, with a wide scatter. That changes its energy above the hull only where elemental Sn is a competing phase."], "values": {"formation_energy_eV_per_atom": -0.141, "energy_above_hull_meV_per_atom": 68, "cohesive_energy_eV_per_atom": 2.35, "band_gap_eV": 0.0, "states_at_fermi_level_per_eV_per_atom": 0.26, "unenhanced_sommerfeld_coefficient_mJ_per_K2_per_mol_of_atoms": 0.6, "density_g_per_cm3": 3.57, "volume_Å3_per_atom": 22.96, "magnetic_order": "none", "formation_energy_with_spin_orbit_eV_per_atom": -0.143, "band_gap_with_spin_orbit_eV": 0.0, "states_at_fermi_level_with_spin_orbit_per_eV_per_atom": 0.26, "dimensions_of_bonding": 3, "is_polar": false, "nearest_neighbours_Å": {"Mg–Ga": 2.84, "Mg–Sn": 2.88}, "neighbours": {"Mg1": "2 Ga at 2.84 Å, 2 Sn at 2.93 Å and 6 Mg (1 at 3.20, 4 at 3.29 and 1 at 3.50 Å)", "Mg2": "4 Ga (2 at 2.89 and 2 at 2.90 Å), 2 Sn at 2.91 Å and 6 Mg (4 at 3.33, 1 at 3.41 and 1 at 3.50 Å)", "Mg3": "3 Ga (2 at 2.86 and 1 at 2.89 Å), 2 Sn at 2.88 and 2.97 Å and 6 Mg at 3.29 to 3.50 Å", "Ga1": "8 Mg at 2.89 Å, 4 Ga at 3.31 Å and 2 Sn at 3.44 Å", "Ga2": "8 Mg (2 at 2.84, 4 at 2.86 and 2 at 2.90 Å) and 2 Ga at 3.31 Å", "Sn": "8 Mg at 2.88 to 2.97 Å and 1 Ga at 3.44 Å"}, "lowest_mixture_of_other_formulas": [{"formula": "Mg2Sn", "space_group": "Fm-3m", "share_of_atoms": 0.462, "formation_energy_eV_per_atom": -0.26, "structure_is_from": "the Materials Project"}, {"formula": "MgGa", "space_group": "Cmcm", "share_of_atoms": 0.308, "formation_energy_eV_per_atom": -0.173, "structure_is_by_analogy": true}, {"formula": "Mg2Ga", "space_group": "P-62c", "share_of_atoms": 0.231, "formation_energy_eV_per_atom": -0.154, "structure_is_from": "the Materials Project"}], "energy_above_that_mixture_meV_per_atom": 68}, "structure": {"cell": {"a": 9.387, "b": 13.598, "c": 4.677}, "sites": [["Mg", "4i", 0, 0.1176, 0], ["Mg", "4i", 0, 0.3748, 0], ["Mg", "8q", 0.2471, 0.1214, 0.5], ["Ga", "2c", 0.5, 0, 0.5], ["Ga", "4g", 0.2501, 0, 0], ["Sn", "4j", 0, 0.2473, 0.5]], "relaxed_in": "r²SCAN", "before_relaxation": {"source": "a calculated one from the Alexandria database", "space_group": "Cmmm", "cell": {"a": 9.43, "b": 13.846, "c": 4.68}, "sites": [["Mg", "4i", 0, 0.1155, 0], ["Mg", "4i", 0, 0.3722, 0], ["Mg", "8q", 0.2474, 0.1226, 0.5], ["Ga", "2c", 0.5, 0, 0.5], ["Ga", "4g", 0.254, 0, 0], ["Sn", "4j", 0, 0.2458, 0.5]]}}, "notes_on_the_results": {"notes": ["No moments survive from a start with parallel spins."]}, "run_times": {"relaxation_and_ground_state": ["The learned potential PET-MAD, first guess at the structure, which DFT may not use (13 atoms): 13 s on 4 vCPUs (AMD EPYC).", "r²SCAN single point, 3 runs (13 atoms): from 10 s (120 k-points, light settings) to 17 s (120 k-points, spin-polarised, light settings) on 4 vCPUs (AMD EPYC), summing to 43 s.", "r²SCAN single point (13 atoms, 288 k-points): 7 s on 16 vCPUs (AMD EPYC).", "r²SCAN relaxation, 2 runs (13 atoms): 11 s (120 k-points, 5 steps) and 16 s (288 k-points, 4 steps) on 16 vCPUs (AMD EPYC).", "r²SCAN single point with band energies (13 atoms, 144 k-points, bands at 150 k-points): 17 s on 16 vCPUs (AMD EPYC).", "r²SCAN single point with density of states (13 atoms, 54 k-points, 432-point k-mesh for the density of states): 11 s on 16 vCPUs (AMD EPYC).", "r²SCAN+SOC single point with density of states (13 atoms, 54 k-points, 432-point k-mesh for the density of states): 23 s on 16 vCPUs (AMD EPYC).", "Together these used 26 vCPU-minutes."]}}